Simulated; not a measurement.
{"formula": "C14H10N6", "space_group": "P-1", "property": "electric field gradients and quadrupole couplings", "method": {"name": "r²SCAN+rVV10", "program": "dft", "known_error": "In our tests on 74 crystals, 83 quadrupole couplings of various elements lay typically 10% from the measured ones, and within 25% four times in five, though small ones can be far off."}, "notes": ["The gradients are for atoms at rest. Vzz is the tensor's principal value of largest size. A coupling is the size of eQVzz/h, for the isotope's tabulated quadrupole moment Q (Stone, IAEA, INDC(NDS)-0833, 2021). A site's number counts its element's sites in the structure's order.", "Our tests had no ²H, and no ¹⁴N in a molecule. Where water or a CH₃, NH₃ or NH₄ group turns, a measured coupling is an average, and can be far smaller.", "The remaining notes are on the crystal's structure and ground state.", "In a crystal of molecules, the gap in r²SCAN+rVV10 was typically 35 to 45% narrower than by G₀W₀ in our tests."], "values": {"sites": {"C1": {"Vzz_1e21_V_per_m2": -1.86, "asymmetry": 0.59}, "C2": {"Vzz_1e21_V_per_m2": 3.43, "asymmetry": 0.17}, "C3": {"Vzz_1e21_V_per_m2": 3.93, "asymmetry": 0.43}, "C4": {"Vzz_1e21_V_per_m2": 2.2, "asymmetry": 0.78}, "C5": {"Vzz_1e21_V_per_m2": 3.07, "asymmetry": 0.07}, "C6": {"Vzz_1e21_V_per_m2": 3.11, "asymmetry": 0.07}, "C7": {"Vzz_1e21_V_per_m2": 2.72, "asymmetry": 0.59}, "C8": {"Vzz_1e21_V_per_m2": 3.0, "asymmetry": 0.24}, "C9": {"Vzz_1e21_V_per_m2": 2.96, "asymmetry": 0.49}, "C10": {"Vzz_1e21_V_per_m2": 3.32, "asymmetry": 0.61}, "C11": {"Vzz_1e21_V_per_m2": -3.76, "asymmetry": 0.07}, "C12": {"Vzz_1e21_V_per_m2": 3.28, "asymmetry": 0.26}, "C13": {"Vzz_1e21_V_per_m2": 3.43, "asymmetry": 0.16}, "C14": {"Vzz_1e21_V_per_m2": -2.13, "asymmetry": 0.25}, "H1": {"Vzz_1e21_V_per_m2": 2.85, "asymmetry": 0.04, "isotope": "2H", "quadrupole_coupling_size_MHz": 0.197, "highest_NQR_line_MHz": 0.15}, "H2": {"Vzz_1e21_V_per_m2": 2.71, "asymmetry": 0.08, "isotope": "2H", "quadrupole_coupling_size_MHz": 0.187, "highest_NQR_line_MHz": 0.144}, "H3": {"Vzz_1e21_V_per_m2": 2.71, "asymmetry": 0.07, "isotope": "2H", "quadrupole_coupling_size_MHz": 0.187, "highest_NQR_line_MHz": 0.144}, "H4": {"Vzz_1e21_V_per_m2": 2.83, "asymmetry": 0.07, "isotope": "2H", "quadrupole_coupling_size_MHz": 0.196, "highest_NQR_line_MHz": 0.15}, "H5": {"Vzz_1e21_V_per_m2": 2.56, "asymmetry": 0.06, "isotope": "2H", "quadrupole_coupling_size_MHz": 0.177, "highest_NQR_line_MHz": 0.135}, "H6": {"Vzz_1e21_V_per_m2": 2.88, "asymmetry": 0.07, "isotope": "2H", "quadrupole_coupling_size_MHz": 0.199, "highest_NQR_line_MHz": 0.152}, "H7": {"Vzz_1e21_V_per_m2": 2.86, "asymmetry": 0.05, "isotope": "2H", "quadrupole_coupling_size_MHz": 0.198, "highest_NQR_line_MHz": 0.151}, "H8": {"Vzz_1e21_V_per_m2": 2.8, "asymmetry": 0.06, "isotope": "2H", "quadrupole_coupling_size_MHz": 0.193, "highest_NQR_line_MHz": 0.148}, "H9": {"Vzz_1e21_V_per_m2": 2.77, "asymmetry": 0.05, "isotope": "2H", "quadrupole_coupling_size_MHz": 0.192, "highest_NQR_line_MHz": 0.146}, "H10": {"Vzz_1e21_V_per_m2": 2.71, "asymmetry": 0.05, "isotope": "2H", "quadrupole_coupling_size_MHz": 0.187, "highest_NQR_line_MHz": 0.143}, "N1": {"Vzz_1e21_V_per_m2": -8.8, "asymmetry": 0.61, "Vzz_axis": "at 68° to its shortest bond (to N)", "isotope": "14N", "quadrupole_coupling_size_MHz": 4.35, "highest_NQR_line_MHz": 3.92}, "N2": {"Vzz_1e21_V_per_m2": -5.69, "asymmetry": 0.69, "Vzz_axis": "at 89° to its shortest bond (to N)", "isotope": "14N", "quadrupole_coupling_size_MHz": 2.81, "highest_NQR_line_MHz": 2.59}, "N3": {"Vzz_1e21_V_per_m2": -9.1, "asymmetry": 0.32, "Vzz_axis": "at 65° to its shortest bond (to N)", "isotope": "14N", "quadrupole_coupling_size_MHz": 4.5, "highest_NQR_line_MHz": 3.73}, "N4": {"Vzz_1e21_V_per_m2": -9.14, "asymmetry": 0.55, "Vzz_axis": "at 46° to its shortest bond (to N)", "isotope": "14N", "quadrupole_coupling_size_MHz": 4.52, "highest_NQR_line_MHz": 4.01}, "N5": {"Vzz_1e21_V_per_m2": -7.95, "asymmetry": 0.13, "Vzz_axis": "towards a neighbouring C", "isotope": "14N", "quadrupole_coupling_size_MHz": 3.93, "highest_NQR_line_MHz": 3.08}, "N6": {"Vzz_1e21_V_per_m2": -9.99, "asymmetry": 0.36, "Vzz_axis": "at 59° to its shortest bond (to C)", "isotope": "14N", "quadrupole_coupling_size_MHz": 4.94, "highest_NQR_line_MHz": 4.14}}}, "structure": {"cell": {"a": 7.92, "b": 8.294, "c": 10.046, "alpha": 94.03, "beta": 106.6, "gamma": 109.68}, "sites": [["C", "2i", 0.0304, 0.2489, 0.0576], ["C", "2i", 0.1169, 0.4032, 0.8707], ["C", "2i", 0.1367, 0.9924, 0.705], ["C", "2i", 0.1561, 0.39, 0.013], ["C", "2i", 0.162, 0.7741, 0.5295], ["C", "2i", 0.2383, 0.5419, 0.8332], ["C", "2i", 0.2501, 0.9111, 0.6456], ["C", "2i", 0.2701, 0.7021, 0.477], ["C", "2i", 0.3185, 0.5166, 0.111], ["C", "2i", 0.3947, 0.6631, 0.9394], ["C", "2i", 0.4164, 0.2947, 0.5152], ["C", "2i", 0.4442, 0.0964, 0.3411], ["C", "2i", 0.4464, 0.974, 0.7104], ["C", "2i", 0.4677, 0.7687, 0.5412], ["H", "2i", -0.0077, 0.3056, 0.7924], ["H", "2i", 0.0007, 0.9728, 0.6264], ["H", "2i", 0.0085, 0.723, 0.4814], ["H", "2i", 0.2035, 0.5942, 0.3883], ["H", "2i", 0.219, 0.1309, 0.7466], ["H", "2i", 0.2151, 0.5559, 0.7238], ["H", "2i", 0.2919, 0.0471, 0.2898], ["H", "2i", 0.356, 0.5072, 0.2221], ["H", "2i", 0.4931, 0.7744, 0.915], ["H", "2i", 0.4864, 0.9196, 0.1996], ["N", "2i", 0.0538, 0.2285, 0.1915], ["N", "2i", 0.0936, 0.9157, 0.8237], ["N", "2i", 0.1267, 0.879, 0.0332], ["N", "2i", 0.2039, 0.982, 0.9563], ["N", "2i", 0.3182, 0.34, 0.5614], ["N", "2i", 0.4355, 0.6508, 0.0759]], "relaxed_in": "r²SCAN+rVV10", "starting_structure": "a measured one from the Crystallography Open Database"}, "ground_state": {"method": "r²SCAN+rVV10", "program": "dft", "energy_above_hull_meV_per_atom": 279, "magnetic_order": "none"}, "notes_on_the_results": {"notes": ["By Löwdin's projections, N3's p orbital along the axis of Vzz holds 1.55 electrons, and the two across it 1.10 each on average; N4's p orbital along the axis of Vzz holds 1.47 electrons, and the two across it 1.05 each on average; N6's p orbital along the axis of Vzz holds 1.62 electrons, and the two across it 1.13 each on average. These counts move charge from anions to cations, so they compare only between sites with like neighbours, and to about 0.03 electron. In our tests such counts followed large changes of a gradient, but not always those of about 10%.", "The remaining notes are on the crystal's structure and ground state.", "Its volume ends 7% smaller than in the measured structure from which it began. The calculation leaves out thermal and zero-point expansion."]}, "run_times": {"this_property": ["r²SCAN+rVV10 single point with electric field gradients (60 atoms, 80 k-points): 30 s on 16 vCPUs (AMD EPYC).", "r²SCAN+rVV10 single point (60 atoms, 80 k-points): 39 s on 16 vCPUs (AMD EPYC).", "Together these used 18 vCPU-minutes."]}}